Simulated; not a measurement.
{"formula": "La3BiCu2O8", "space_group": "P4mm", "property": "band gap", "method": {"name": "HSE06, without phonons or spin–orbit coupling", "program": "dft", "known_error": "In our tests on nine magnetic oxides of copper, HSE06's gap was always wider than the measured one, by 1.4 eV on average."}, "notes": ["Whether the gap is direct is judged in the zone of the magnetic cell, which is twice as large as the crystal's primitive cell and folds its bands.", "Spin–orbit coupling, which is left out, may narrow or close this gap.", "In our tests on 266 insulators with bismuth, it took 0.45 eV off the gap in the median, and up to 1.7.", "HSE06 with spin–orbit coupling isn't set up here for magnets.", "The remaining notes are on the crystal's structure and ground state.", "r²SCAN binds monovalent Cu in oxides too weakly against divalent Cu and the metal, by about 0.1 eV for each Cu atom in our test against measurement. So it makes Cu₂O unstable against CuO and Cu, though the real one is stable.", "Without a U, r²SCAN can turn an insulating oxide or halide with moments into a metal.", "r²SCAN can give a metal moments that are too large, or that the real one lacks, and can choose the wrong order."], "structure": {"cell": {"a": 3.977, "c": 12.587}, "sites": [["La", "1a", 0, 0, 0], ["La", "1a", 0, 0, 0.2972], ["La", "1b", 0.5, 0.5, 0.5021], ["Bi", "1b", 0.5, 0.5, 0.7989], ["Cu", "1a", 0, 0, 0.6477], ["Cu", "1b", 0.5, 0.5, 0.1441], ["O", "2c", 0.5, 0, 0.141], ["O", "2c", 0.5, 0, 0.3955], ["O", "2c", 0.5, 0, 0.6426], ["O", "2c", 0.5, 0, 0.8927]], "relaxed_in": "r²SCAN", "starting_structure": "a calculated one, made by putting other elements into a structure from the Materials Project or the Crystallography Open Database and relaxing it with the learned potential PET-OMat"}, "values": {"band_gap_eV": 1.55, "gap_type": "direct", "least_direct_gap_eV": 1.55, "band_gap_with_spin_orbit_eV": null, "sizes_of_the_largest_moments_within_atomic_spheres_μB": {"Cu": 0.66}}, "ground_state": {"method": "r²SCAN", "program": "dft", "energy_above_hull_meV_per_atom": 39, "band_gap_eV": 0.0, "band_gap_with_spin_orbit_eV": 0.0, "magnetic_order": "antiferromagnetic"}, "notes_on_the_results": {"notes": ["The structure was relaxed as a metal's, since r²SCAN leaves it no gap."]}, "run_times": {"this_property": ["HSE06 single point with band energies, 2 runs (28 atoms, 75 k-points, spin-polarised): 3.1 min (bands at 6 k-points) and 4.1 min (bands at 7 k-points) on 32 vCPUs (AMD EPYC)."]}}